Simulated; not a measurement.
{"series": "SiHCl3* → SiCl3* + H* on δ-Ni₂Si(100)", "what_changes": "the layer that covers the face", "about": "These values are gathered from the members' own records, and the series may have further members that aren't given here. A pair of members is compared in the methods that have both. The methods disagree on it if two put it in opposite orders, each by more than any stated margin, and it's otherwise too close to tell if one is within that margin. Signs are counted likewise. A percentage is null where the mean size is within the margin. Agreement between methods doesn't show that they're right.", "quantities": [{"quantity": "the top above the free molecule, in eV", "methods_and_checks": ["Plane-wave PAW DFT. rev-vdW-DF2 made the structures and vibrations, from starts that learned potentials proposed, and r²SCAN+rVV10, optB88-vdW and RPBE are single points on those structures. optB88-vdW is close kin to rev-vdW-DF2, so their agreement shows little. RPBE has no dispersion, so it binds large fragments too weakly, to the slab and to each other. A star marks what is adsorbed. Energies are electronic, with no zero-point energy unless they say so. PET-MAD ran with D3 dispersion. A covered cell keeps its whole layer, and no barrier to getting through that is counted. Against 15 barriers of small molecules on Ru, Rh, Ir and NiAl, derived from measurements (three are those of functionals that match molecular beams, one of them RPBE), the mean absolute error was 0.41 eV (46% of the mean size) in rev-vdW-DF2, 0.50 (55%) in r²SCAN+rVV10, 0.35 (39%) in optB88-vdW and 0.16 (18%) in RPBE. On average rev-vdW-DF2 put the 7 from the gas 0.56 eV (77%) too low, the 5 splittings on the surface 0.29 eV (31%) too low and the 3 recombinations 0.28 eV (22%) too high. In rev-vdW-DF2, 29 differences between them of over 0.2 eV (0.87 on average) were 58% off, and 86% had the right sign. So rev-vdW-DF2 missed our pass mark (0.2 eV and 25%, with differences under 50% off and 85% right in sign). RPBE met it. Trends between faces are barely tested. No measured case had a halogen, a precursor or a large ligand, or was on Mo or a silicide. That check is of clean faces. Among spectators only two values were checked, water's binding among O on Ru and CO's barrier to burning among O on Rh (with 0.44 of a layer, against the measured 0.5), and the mean absolute error was 0.18 eV (20% of the mean size) in rev-vdW-DF2, 0.33 (37%) in r²SCAN+rVV10, 0.18 (21%) in optB88-vdW and 0.27 (30%) in RPBE. These are too few for a pass."], "members": [{"member": "none", "rev-vdW-DF2": -1.53, "r²SCAN+rVV10": -1.75, "optB88-vdW": -1.48, "RPBE": -0.56}, {"member": "CH2CHCH2*, 3 in the cell, or 2.9 a nm²", "note": "The Si–H distance is already 1.94 Å in the minimum before this saddle, which is past what counts as a bond. Its own record lists doubts. ", "r²SCAN+rVV10": -1.16, "optB88-vdW": -1.0, "RPBE": 0.57}, {"member": "PF3*, 3 in the cell, or 2.9 a nm²", "note": "Its own record lists doubts. ", "rev-vdW-DF2": -1.19, "r²SCAN+rVV10": -1.41, "optB88-vdW": -1.26, "RPBE": 0.21}, {"member": "CO*, 6 in the cell, or 5.7 a nm²", "note": "Its own record lists doubts. ", "rev-vdW-DF2": -0.46, "r²SCAN+rVV10": -0.59, "optB88-vdW": -0.54, "RPBE": 0.91}, {"member": "Cl*, 6 in the cell, or 5.7 a nm²", "note": "Its own record lists doubts.", "rev-vdW-DF2": -0.74, "r²SCAN+rVV10": -0.96, "optB88-vdW": -0.75, "RPBE": 0.7}, {"member": "Si*, 14 in the cell, or 13.4 a nm²", "note": "Its own record lists doubts.", "rev-vdW-DF2": 0.04, "r²SCAN+rVV10": 0.04, "optB88-vdW": 0.05, "RPBE": 0.85}, {"member": "Ni*, 24 in the cell, or 22.9 a nm²", "note": "The saddle's mode hardly changes the reacting Si–H distance, so it's mainly another motion, such as a turn, a slide or an approach to the slab. Its own record lists doubts.", "rev-vdW-DF2": -0.97, "r²SCAN+rVV10": -1.08, "optB88-vdW": -1.0, "RPBE": 0.06}]}]}